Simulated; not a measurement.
{"series": "Loss of NMe2 from B(NMe2)ₙ(OiPr)₃₋ₙ as a radical, in the gas", "what_changes": "the number of NMe2 ligands, n", "about": "These values are gathered from the members' own records, and the series may have further members that aren't given here. A pair of members is compared in the methods that have both. The methods disagree on it if two put it in opposite orders, each by more than any stated margin, and it's otherwise too close to tell if one is within that margin. Signs are counted likewise. A percentage is null where the mean size is within the margin. Agreement between methods doesn't show that they're right.", "quantities": [{"quantity": "the reaction's enthalpy at 298 K, in kJ/mol", "methods_and_checks": ["Single points, in Gaussian bases, on PBE0-D3(BJ) structures, with shared vibrational and spin–orbit terms. CCSD(T) is in a triple-zeta basis, with MP2's correction to quadruple zeta. A member may never have been made. The check that follows covers only the members that are marked as within it. On 36 measured main-group bond enthalpies (nearly all to H, halogens or alkyls, and none of them to Ga or In), ωB97M-V is off by a mean of 10 kJ/mol (3.1%), and passes the marks that were set beforehand."], "members": [{"member": "B(NMe2)(OiPr)2", "ωB97M-V": 480.4, "PBE0-D3(BJ)": 454.0, "r²SCAN-D4": 435.7, "ωB97M(2)": 478.1, "CCSD(T)": 475.7}, {"member": "B(NMe2)2(OiPr)", "ωB97M-V": 460.2, "PBE0-D3(BJ)": 432.3, "r²SCAN-D4": 413.8, "ωB97M(2)": 457.2, "CCSD(T)": 453.7}], "agreement": {"margin": 4.0, "all methods": {"on_each_member's_sign": {"agree": 2, "disagree": 0}, "on_each_pair's_order": {"agree": 1, "disagree": 0}}, "PBE0-D3(BJ) against ωB97M-V": {"on_each_member's_sign": {"agree": 2, "disagree": 0}, "on_each_pair's_order": {"agree": 1, "disagree": 0}, "mean_difference": -27.1, "mean_absolute_difference_as_percent_of_the_mean_size": 5.8, "mean_absolute_difference_in_changes_between_members_as_percent_of_their_mean_size": 7.4}, "r²SCAN-D4 against ωB97M-V": {"on_each_member's_sign": {"agree": 2, "disagree": 0}, "on_each_pair's_order": {"agree": 1, "disagree": 0}, "mean_difference": -45.5, "mean_absolute_difference_as_percent_of_the_mean_size": 9.7, "mean_absolute_difference_in_changes_between_members_as_percent_of_their_mean_size": 8.4}, "ωB97M(2) against ωB97M-V": {"on_each_member's_sign": {"agree": 2, "disagree": 0}, "on_each_pair's_order": {"agree": 1, "disagree": 0}, "mean_difference": -2.65, "mean_absolute_difference_as_percent_of_the_mean_size": 0.6, "mean_absolute_difference_in_changes_between_members_as_percent_of_their_mean_size": 3.5}, "CCSD(T) against ωB97M-V": {"on_each_member's_sign": {"agree": 2, "disagree": 0}, "on_each_pair's_order": {"agree": 1, "disagree": 0}, "mean_difference": -5.6, "mean_absolute_difference_as_percent_of_the_mean_size": 1.2, "mean_absolute_difference_in_changes_between_members_as_percent_of_their_mean_size": 8.9}}}, {"quantity": "the length of the bond that breaks, in Å", "methods_and_checks": ["Relaxed in PBE0-D3(BJ), in the DFT code. On 33 measured gas-phase bond lengths, PBE0-D3(BJ) is off by a mean of 0.009 Å (0.5%), and passes the marks that were set beforehand."], "members": [{"member": "B(NMe2)(OiPr)2", "PBE0-D3(BJ)": 1.41}, {"member": "B(NMe2)2(OiPr)", "PBE0-D3(BJ)": 1.433}]}]}